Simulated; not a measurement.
{"formula": "Y3MgIn2", "space_group": "Cmmm", "property": "phonon-limited electrical resistivity", "method": {"name": "Harmonic phonons and their coupling to the electrons by linear response in r²SCAN, without spin–orbit coupling, and then the Boltzmann equation, whose result our own script scales to the converged plasma energy", "program": "dft", "known_error": "In our tests it gave 0.35 to 1.6 times the measured resistivities of 37 compounds, and typically 0.85 times."}, "notes": ["The mesh of phonons stands for a supercell 11 Å wide. The electrons' smearing of 0.4 eV, with which the phonons were calculated, can hide a weak charge-density wave. For the sums over the Fermi surface, the phonons and their coupling were interpolated onto a much denser mesh.", "The resistivity that is given without an axis is the inverse of the conductivity's mean over directions, the mean free path is a mean too, and the plasma energy a root mean square.", "In our tests on 20 superconductors, λ in r²SCAN was typically 1.5 times the value inferred from experiment."], "caution": "Some of these results are doubtful; see the notes after them.", "values": {"resistivity_300K_microohm_cm": 33, "resistivity_by_axis_300K_microohm_cm": {"a": 27, "b": 60, "c": 26}, "resistivity_rise_300K_percent_per_K": 0.35, "resistivity_77K_microohm_cm": 6.2, "resistivity_of_8nm_wire_along_best_of_three_axes_300K_microohm_cm": 47, "current_weighted_mean_free_path_300K_nm": 7.6, "drude_lifetime_300K_fs": 16, "electronic_thermal_conductivity_by_wiedemann_franz_300K_W_per_m_K": 22, "plasma_energy_eV": 3.0, "plasma_energy_by_axis_eV": {"a": 3.3, "b": 2.2, "c": 3.5}, "root_mean_square_fermi_speed_1e6_m_per_s": 0.41, "states_of_both_spins_at_fermi_level_per_eV_per_atom": 0.57, "electron_phonon_coupling_lambda": 0.22, "transport_electron_phonon_coupling": 0.27, "phonon_energy_below_which_half_of_the_transport_coupling_lies_meV": 12, "phonon_energy_below_which_half_of_the_resistivity_at_77K_lies_meV": 11}, "structure": {"cell": {"a": 5.272, "b": 15.928, "c": 3.81}, "sites": [["Y", "2a", 0, 0, 0], ["Y", "4i", 0, 0.3297, 0], ["Mg", "2c", 0.5, 0, 0.5], ["In", "4j", 0, 0.159, 0.5]], "relaxed_in": "r²SCAN", "starting_structure": "a calculated one from the Alexandria database"}, "ground_state": {"method": "r²SCAN", "program": "dft", "energy_above_hull_meV_per_atom": 26, "magnetic_order": "none"}, "notes_on_the_results": {"notes": ["In μΩ cm, the resistivity is 1207 times the transport coupling, λ_tr, over the square of the plasma energy in eV, times 0.97 for how fully 300 K excites the phonons, and times 0.96 for the rest: the current favours the states that scatter least, and the bands change within kT of the Fermi level. The rise with temperature and the value at 77 K are by Ziman's formula, which at 77 K lay 10 to 80% above the full Boltzmann equation in our tests.", "The wire is a square one along c, the best of three directions at right angles, whose walls scatter every electron diffusely. Wires in other directions may differ: in our two tests on cubic metals, they gave up to 7% more in NiAl, and about twice as much in ReO₃.", "The mean free path isn't scaled to the converged plasma energy, and its convergence with the mesh for the Fermi surface wasn't checked. With an eighth of the points on the mesh for the Fermi surface, the resistivity comes out 1% lower, and the wire's differs by 1%. The full mesh's density of states is within 3% of the converged one. The phonons' own mesh wasn't refined. The phonons were calculated directly at none of the wavevectors that would double the primitive cell, so an instability there could be missed."]}, "run_times": {"this_property": ["r²SCAN single point, 2 runs (6 atoms): 7 s (60 k-points) and 21 s (560 k-points) on 4 vCPUs (Intel Xeon).", "r²SCAN relaxation (6 atoms, 240 k-points, 2 steps): 15 s on 4 vCPUs (Intel Xeon).", "r²SCAN DFPT electron–phonon coupling with its ground state, Boltzmann resistivity and Eliashberg equations (6 atoms, 243 k-points, 9-point q-mesh, 4,608-point fine k- and q-mesh): 38 min on 60 vCPUs (Intel Xeon).", "Together these used 38 vCPU-hours."]}}